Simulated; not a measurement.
{"formula": "BaMgAsF", "space_group": "P4/nmm", "property": "self-trapping of a carrier as a small polaron", "of": {"carrier": "electron"}, "method": {"name": "r²SCAN supercell at one k-point, searched from several distortions in PBEsol, with the carrier's self-interaction avoided by taking its energy from an orbital of the distorted, neutral cell and its forces from a run with a twentieth of it", "program": "VASP 6.6.1, with our DFT code for the permittivities", "known_error": "In 34 cases in oxides and halides, of which only three were free holes, it agreed with measurement on whether a carrier traps itself."}, "notes": ["A starting distortion around a single atom was calculated for Ba and Mg, and for no other element.", "The remaining notes are on the crystal's structure and ground state.", "The gap in r²SCAN is typically 20 to 30% too narrow, by our tests."], "structure": {"origin_choice": 2, "cell": {"a": 4.397, "c": 9.608}, "sites": [["Ba", "2c", 0.25, 0.25, 0.346], ["Mg", "2a", 0.75, 0.25, 0], ["As", "2c", 0.25, 0.25, 0.8401], ["F", "2b", 0.75, 0.25, 0.5]], "relaxed_in": "r²SCAN", "starting_structure": "a calculated one, made by putting other elements into a structure from the Materials Project or the Crystallography Open Database and relaxing it with the learned potential PET-OMat"}, "values": {"trapping_energy_eV": 0.0}, "ground_state": {"method": "r²SCAN", "program": "our DFT code", "energy_above_hull_meV_per_atom": 0, "magnetic_order": "none"}, "notes_on_the_results": {"notes": ["The supercell has 48 atoms, and its images lie 9.8 Å apart. In that cell, at one mean-value k-point, away from Γ, VASP relaxed three starting distortions with PBEsol, in which none bound the electron, and then the likeliest of them with r²SCAN. In r²SCAN, at that k-point, the undistorted cell's lowest empty orbital is 57% on Ba, 22% on Mg and 17% on As, counting only what lies within spheres about the atoms, which would miss much of it if it is s-like.", "No self-trapped electron was found. From the likeliest starting structure it spread too far to count as localised in both functionals, even when the forces that it exerts on the atoms were artificially increased. So the trapping energy is given as 0. A large polaron, wider than the cell, isn't ruled out."]}, "run_times": {"this_property": ["Our DFT code, r²SCAN single point (8 atoms, 64 k-points): 8 s on 4 vCPUs (AMD EPYC).", "Our DFT code, r²SCAN DFPT Γ-point phonons, permittivity and Born charges with their ground state (8 atoms, 72 k-points, further k-points of its own for the field's response): 32 s on 16 vCPUs (AMD EPYC)."]}}